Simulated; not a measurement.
{"formula": "Na3SbS4", "space_group": "P-42_1c", "property": "the electronic and static permittivities, Born charges and optical vibrations at Γ", "method": {"name": "the dielectric response, starting from the crystal as relaxed in PBE+D3", "program": "our DFT code", "run_in": "PBE+D3", "as_run": ["Our DFT code calculated the response to a field and the vibrations at Γ by perturbation theory in PBE+D3, for the relaxed crystal. The k-mesh may be coarse for the vibrations. It wasn't refined further, since a small error in their forces would change the static permittivity by under 4%."], "by_quantity": ["birefringence: PBE+D3, of the electrons alone, at long wavelengths; in size", "refractive index: PBE+D3, of the electrons alone, at long wavelengths"], "in_general": "Perturbation theory gives the electronic permittivity and, except in most magnets, the Born charges. Where it can't take the ground state's functional, another stands in. Harmonic vibrations give the ions' part. Against measurements, r²SCAN's electronic permittivity was typically 5% off (HSE06's 2%), at worst 31% high or 66% low, and the top frequency 3%. Across 120 crystals, r²SCAN's static permittivity was typically 4% off below 20, and 21% above. Our DFT code gives the electrons' response and force constants. A repeat uses VASP. Our own scripts take slopes where runs give only forces or Berry phases, impose symmetry and sum rules, find the modes, and apply Gonze and Lee's formulas."}, "caution": "Some of these results are doubtful; see the notes after them.", "structure": {"cell": {"a": 7.033, "c": 7.137}, "sites": [["Na", "2a", 0, 0, 0], ["Na", "4d", 0, 0.5, 0.0545], ["Sb", "2b", 0, 0, 0.5], ["S", "8e", 0.1781, 0.2099, 0.3113]], "relaxed_in": "PBE+D3", "starting_structure": "a measured one from the Crystallography Open Database"}, "values": {"electronic_permittivity": 5.05, "static_permittivity": 11.4, "refractive_index": 2.247, "birefringence": 0.012, "lowest_optical_vibration_at_Γ_in_cm⁻¹": 29, "highest_vibration_at_Γ_without_the_longitudinal_shift_in_cm⁻¹": 381, "highest_vibration_at_Γ_with_the_longitudinal_shift_in_cm⁻¹": 389}, "notes_on_the_results": {"notes": ["Our DFT code calculated the response to a field and the vibrations at Γ by perturbation theory in PBE+D3, for the relaxed crystal. The k-mesh may be coarse for the vibrations. It wasn't refined further, since a small error in their forces would change the static permittivity by under 4%.", "Electronic permittivity ε∞, with the ions held: 5.07 in the plane of a and b and 5.01 along c, with a mean of 5.05. Well below the gap and above the vibrations, the mean gives a refractive index of 2.247, and the birefringence is 0.012, with the lower index for a field along c.", "Born charges in e, as means over directions: Na1 +1.26, Na2 +1.21 (principal values +1.11, +1.11 and +1.41), Sb +3.10, S −1.70 (principal values −2.09, −1.52 and −1.48).", "Static permittivity, with the ions free and the cell held: 11.7 in the plane of a and b and 11.0 along c, with a mean of 11.4. Of the 6.39 that the ions add to the mean, 1.64 comes from the vibration at 72 cm⁻¹ (kinetic energy 72% Na, 17% Sb and 12% S), 1.52 from that at 201 cm⁻¹ (50% S and 46% Na) and 0.76 from that at 81 cm⁻¹ (82% Na and 13% Sb). The polar vibrations' mean frequency, weighted by what each adds and taken over inverse squares, is 103 cm⁻¹.", "Optical vibrations at Γ, without the longitudinal shift, run from 29 to 381 cm⁻¹, and number 45. The lowest one's kinetic energy is 61% Na and 37% S, and the highest one's 72% S and 26% Sb. With the field that a long polar wave brings, the highest frequency in any direction is 389 cm⁻¹."]}, "run_times": {"this_calculation": ["Our DFT code, PBE+D3 DFPT Γ-point phonons, permittivity and Born charges with their ground state (16 atoms, 48 k-points, 4×4×4 k-mesh for the field's response in a reduced basis): 84 s on 16 vCPUs (AMD EPYC)."]}}